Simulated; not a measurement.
{"material": "amorphous SiO₂/largely crystalline HfO₂ with an oxide layer of 75% Lu and 25% Pm", "family": "dipole layers between amorphous silica and largely crystalline hafnia", "design": {"dopant": "Pm", "codopant": "Lu", "share": 75}, "added_cations_1e14_per_cm2": {"Lu": 5.44, "Pm": 1.81}, "method": "Learned potentials made this structure. NEP89 quenched the two films, and PET-MAD relaxed them, and then, with every mass set to 25 u, melted the middle of the stack at 5000 K, held it at 3200 K for 4.5 ps, cooled it to 1400 K in 9 ps and then to 100 K, and relaxed it. r²SCAN in our DFT code at 500 eV (PAW, Γ point, dipole correction) then relaxed it for up to 12 steps, towards 0.12 eV/Å. Atoms tagged 0 stayed where the potentials put them, and those tagged 2 moved as one body. The undoped stacks' and crystalline oxides' values were calculated beforehand in our DFT code, with the same PAW files. A threshold shift is the vacuum step of a blank, which is the same stack with a layer of HfO₂, less this stack's. The learned potential is poor for open 4f shells, so it melted La in place of Pm, and only the DFT relaxation tells the two apart. There Pm is trivalent, with its 4f electrons held in the core, so their levels are left out of the gap.", "check_against_measurements": "This method missed its check: for six elements, differences between mean shifts were 0.32 V off, where 0.25 was allowed and predicting no change gives 0.44. That supports a large change's direction, and not its size. The other quantities are unchecked. No measured shift was compared for Lu. No measured shift was compared for Pm.", "limits": "There is no silicon channel, gate metal or fixed charge, and the layer was put at the interface by hand. The potentials have no explicit long-range electrostatics. PET-MAD's energies favour large dipoles more than r²SCAN's do, so it probably exaggerates differences between layers. The slab's free faces can set its gap. The melt's height is fixed by an assumed volume for each oxide, which the added thickness mostly repeats.", "note": "This is one small glass. Its step scatters from glass to glass by 0.6 to 1.2 V, depending on the layer, so only the mean of many is a prediction. A state's shares are as our DFT code divides it among the atoms, and another division would give other shares.", "caution": "Some of these results are doubtful; see the notes after them.", "zero_of_the_shifts": "The blank only adds HfO₂ to HfO₂, which should shift nothing, yet its vacuum step lies 0.26 ± 0.05 V from that of the stack with no layer, for an unknown cause. So the zero of these shifts is unsure by about that much, and those from the blank were mostly more negative than the measured ones.", "threshold_shift_of_all_cells_V": {"mean": -0.288, "standard_error": 0.068, "cells": 128, "mean_from_the_stack_with_no_layer": -0.024}, "r2SCAN": {"vacuum_step_hafnia_less_silica_eV": -2.027, "slab_gap_eV": 3.686, "highest_filled_state_shares": {"O": 0.92, "Si": 0.02, "Hf": 0.01, "Pm": 0.0, "Lu": 0.05}, "lowest_empty_state_shares": {"O": 0.39, "Si": 0.0, "Hf": 0.61, "Pm": 0.0, "Lu": 0.0}, "threshold_shift_V": 0.173, "largest_force_left_eV_per_angstrom": 0.103, "dopants": {"Lu": {"effective_coordination_number": 5.39, "oxygen_bond_angstrom": 2.207, "share_of_its_oxygens_on_Si": 0.41, "share_of_its_oxygens_on_Hf": 0.66}, "Pm": {"effective_coordination_number": 4.73, "oxygen_bond_angstrom": 2.338, "share_of_its_oxygens_on_Si": 0.9, "share_of_its_oxygens_on_Hf": 0.2}}, "Si_O_Si_bridges": 39, "oxygens_on_one_Si": 18, "O_O_bonds": 0}, "structure_from_the_learned_potentials": {"cell_angstrom": [10.5, 10.5, 29.0], "elements": "O O O O O O O O O O Si O O Si O Si O Si Si Si O O Si O Si Si O O O O O O O O O Si Si Si Si O O O O Si Si Si Si O O O O O O Si O Si Si Si O Si Si O O O Si O O O O O O O Hf O O Hf O O O Hf Hf O Hf O Hf Hf Hf Hf O Hf O O Hf O O O Hf Hf Hf O O O O O O O O O O O O Hf Hf O Hf Hf O O O Hf O O Hf O O O O O Hf O O O O O O Hf O O Hf O O O O Hf O O Pm O Lu O O O O O O Lu O Lu Lu Lu Lu O O Pm", "tags": "00000010100110011001011100111000000101111111001101010010101110101011111111121122221111221121212211222221111222121122121111112121212212212211222211111111111111111111", "positions_angstrom": [[5.554, 1.892, 6.155], [6.562, 4.452, 5.647], [10.26, 9.547, 7.593], [0.335, 1.472, 8.711], [4.855, 10.169, 7.52], [3.696, 0.195, 5.179], [7.624, 3.493, 13.552], [0.95, 10.071, 5.266], [1.191, 8.371, 12.526], [6.982, 8.707, 7.621], [5.445, 3.518, 6.45], [6.669, 8.127, 13.621], [10.004, 5.919, 14.534], [2.313, 3.588, 6.083], [0.058, 5.784, 7.858], [3.493, 7.155, 9.485], [3.693, 7.804, 13.421], [0.138, 5.9, 6.244], [1.889, 1.726, 8.315], [3.061, 0.359, 16.796], [4.656, 7.613, 8.425], [1.951, 7.046, 8.962], [2.699, 7.58, 12.213], [8.128, 3.479, 9.052], [2.177, 0.62, 5.639], [10.296, 10.442, 8.921], [6.23, 1.588, 18.167], [0.01, 0.324, 12.762], [8.912, 2.439, 11.203], [8.821, 9.131, 5.562], [3.919, 3.954, 5.992], [5.776, 3.847, 8.039], [0.394, 7.495, 5.894], [2.238, 0.575, 7.248], [6.264, 9.827, 5.379], [6.029, 0.334, 10.79], [7.304, 8.705, 6.007], [3.351, 1.834, 11.09], [0.723, 5.975, 9.313], [2.288, 1.296, 12.122], [8.763, 0.564, 9.211], [6.844, 5.336, 10.306], [3.341, 8.116, 10.807], [2.828, 4.869, 10.865], [7.601, 5.665, 6.09], [6.919, 4.729, 8.843], [8.205, 2.012, 9.79], [4.69, 0.974, 11.422], [7.612, 5.646, 7.712], [3.926, 5.662, 9.961], [9.173, 5.46, 5.643], [9.12, 8.741, 12.642], [2.057, 3.175, 7.631], [10.387, 9.056, 6.05], [0.179, 9.625, 10.307], [5.102, 0.3, 6.036], [7.578, 9.339, 13.154], [5.566, 8.991, 8.385], [2.384, 5.96, 12.028], [0.011, 9.459, 11.94], [7.306, 4.007, 15.062], [7.103, 7.134, 5.552], [7.65, 0.069, 14.265], [1.957, 2.213, 5.217], [10.218, 4.398, 15.027], [1.336, 4.87, 5.733], [5.739, 9.534, 9.878], [9.255, 8.885, 15.847], [3.458, 3.468, 11.369], [1.501, 4.638, 9.945], [2.91, 1.598, 9.549], [6.647, 1.595, 10.014], [4.88, 3.06, 18.619], [10.277, 1.586, 18.024], [6.596, 6.97, 18.157], [1.328, 7.218, 22.288], [4.786, 4.456, 20.051], [4.678, 7.584, 16.243], [8.327, 5.852, 23.764], [10.078, 4.552, 23.393], [4.83, 1.968, 22.291], [4.83, 5.849, 23.76], [1.324, 8.126, 18.307], [1.436, 9.629, 19.858], [8.223, 2.692, 17.966], [5.197, 6.836, 14.522], [6.576, 9.801, 23.39], [6.58, 4.556, 23.391], [8.306, 1.711, 19.918], [6.621, 0.2, 19.595], [6.576, 8.329, 21.998], [10.153, 6.926, 18.167], [1.327, 1.967, 22.293], [9.614, 4.042, 18.655], [1.326, 8.658, 23.814], [8.326, 0.599, 23.768], [4.926, 8.154, 18.17], [10.146, 0.332, 19.668], [10.076, 9.803, 23.391], [3.078, 3.078, 22.007], [10.078, 3.079, 22.005], [8.324, 8.658, 23.811], [4.831, 3.409, 23.818], [10.318, 9.525, 18.059], [3.102, 9.554, 17.81], [4.852, 6.992, 20.082], [6.756, 4.058, 18.558], [4.824, 0.599, 23.763], [10.078, 8.328, 22.001], [3.078, 8.33, 22.001], [1.021, 4.171, 16.048], [8.327, 7.217, 22.286], [10.16, 5.654, 19.699], [3.879, 5.378, 14.714], [4.827, 7.217, 22.287], [3.079, 4.552, 23.393], [1.361, 1.682, 20.126], [1.328, 5.848, 23.762], [4.827, 9.679, 19.746], [3.097, 5.578, 19.731], [10.433, 3.603, 13.592], [3.3, 4.258, 17.936], [9.991, 0.226, 16.349], [1.347, 6.982, 20.128], [8.328, 3.41, 23.818], [8.33, 6.56, 20.153], [10.075, 5.8, 21.806], [8.825, 3.976, 15.879], [8.328, 1.966, 22.293], [4.668, 1.776, 20.175], [1.327, 3.406, 23.821], [3.07, 0.551, 21.807], [1.407, 4.494, 19.799], [3.078, 5.802, 21.807], [10.073, 0.55, 21.808], [3.073, 0.3, 19.757], [4.827, 8.657, 23.814], [6.575, 0.551, 21.807], [6.499, 5.724, 19.707], [6.413, 9.524, 17.695], [1.324, 0.598, 23.765], [6.579, 5.801, 21.804], [6.58, 3.08, 22.004], [3.076, 9.804, 23.392], [1.627, 0.433, 16.063], [10.062, 1.572, 14.968], [8.714, 4.875, 11.55], [3.118, 1.563, 18.001], [6.384, 0.636, 16.017], [6.673, 5.476, 15.004], [8.249, 0.875, 16.997], [8.328, 9.613, 19.666], [3.076, 6.925, 18.221], [7.102, 10.3, 11.893], [4.256, 0.59, 15.791], [8.836, 1.721, 13.233], [10.083, 6.28, 10.396], [0.094, 7.828, 14.637], [8.386, 8.277, 17.911], [2.701, 5.785, 16.282], [1.256, 3.092, 18.26], [6.606, 2.851, 15.992], [1.453, 7.594, 16.229], [1.645, 1.979, 14.049]]}, "structure_after_r2SCAN": {"cell_angstrom": [10.5, 10.5, 29.0], "elements": "O O O O O O O O O O Si O O Si O Si O Si Si Si O O Si O Si Si O O O O O O O O O Si Si Si Si O O O O Si Si Si Si O O O O O O Si O Si Si Si O Si Si O O O Si O O O O O O O Hf O O Hf O O O Hf Hf O Hf O Hf Hf Hf Hf O Hf O O Hf O O O Hf Hf Hf O O O O O O O O O O O O Hf Hf O Hf Hf O O O Hf O O Hf O O O O O Hf O O O O O O Hf O O Hf O O O O Hf O O Pm O Lu O O O O O O Lu O Lu Lu Lu Lu O O Pm", "tags": "00000010100110011001011100111000000101111111001101010010101110101011111111121122221111221121212211222221111222121122121111112121212212212211222211111111111111111111", "positions_angstrom": [[5.554, 1.892, 6.155], [6.562, 4.452, 5.647], [10.26, 9.547, 7.593], [0.335, 1.472, 8.711], [4.855, 10.169, 7.52], [3.696, 0.195, 5.179], [7.616, 3.585, 13.27], [0.95, 10.071, 5.266], [1.16, 8.389, 12.445], [6.982, 8.707, 7.621], [5.445, 3.518, 6.45], [6.598, 8.142, 13.343], [9.935, 5.829, 14.144], [2.313, 3.588, 6.083], [0.058, 5.784, 7.858], [3.496, 7.117, 9.46], [3.644, 7.868, 13.336], [0.138, 5.9, 6.244], [1.889, 1.726, 8.315], [2.908, 0.336, 16.441], [4.656, 7.613, 8.425], [1.969, 7.004, 8.915], [2.66, 7.605, 12.135], [8.171, 3.499, 8.99], [2.177, 0.62, 5.639], [10.296, 10.442, 8.921], [6.068, 1.572, 17.817], [-0.044, 0.321, 12.731], [8.962, 2.382, 11.054], [8.821, 9.131, 5.562], [3.919, 3.954, 5.992], [5.776, 3.847, 8.039], [0.394, 7.495, 5.894], [2.238, 0.575, 7.248], [6.264, 9.827, 5.379], [6.04, 0.401, 10.697], [7.304, 8.705, 6.007], [3.336, 1.801, 11.086], [0.726, 5.976, 9.302], [2.309, 1.089, 12.041], [8.748, 0.534, 9.125], [6.886, 5.296, 10.316], [3.319, 8.122, 10.741], [2.776, 4.851, 10.878], [7.601, 5.665, 6.09], [6.919, 4.729, 8.843], [8.216, 1.997, 9.656], [4.762, 1.083, 11.397], [7.612, 5.646, 7.712], [3.909, 5.626, 9.99], [9.173, 5.46, 5.643], [9.094, 8.752, 12.504], [2.057, 3.175, 7.631], [10.387, 9.056, 6.05], [0.192, 9.627, 10.272], [5.102, 0.3, 6.036], [7.564, 9.336, 12.985], [5.566, 8.991, 8.385], [2.328, 5.99, 11.992], [0.003, 9.469, 11.876], [7.3, 4.046, 14.795], [7.103, 7.134, 5.552], [7.635, 0.011, 14.153], [1.957, 2.213, 5.217], [10.18, 4.332, 14.691], [1.336, 4.87, 5.733], [5.735, 9.548, 9.88], [9.118, 8.77, 15.577], [3.313, 3.43, 11.45], [1.466, 4.618, 9.937], [2.935, 1.613, 9.53], [6.647, 1.621, 9.854], [4.759, 3.049, 18.296], [10.168, 1.557, 17.664], [6.474, 6.94, 17.84], [1.212, 7.186, 21.935], [4.675, 4.442, 19.723], [4.614, 7.587, 15.966], [8.211, 5.82, 23.411], [9.962, 4.52, 23.04], [4.714, 1.936, 21.938], [4.714, 5.817, 23.408], [1.208, 8.094, 17.965], [1.328, 9.607, 19.526], [8.117, 2.669, 17.593], [5.177, 6.835, 14.285], [6.46, 9.769, 23.037], [6.464, 4.524, 23.038], [8.177, 1.687, 19.584], [6.533, 0.183, 19.24], [6.46, 8.297, 21.646], [10.041, 6.886, 17.83], [1.211, 1.935, 21.94], [9.499, 4.004, 18.326], [1.21, 8.626, 23.46], [8.209, 0.567, 23.415], [4.805, 8.135, 17.885], [10.034, 0.312, 19.311], [9.959, 9.771, 23.038], [2.962, 3.046, 21.654], [9.962, 3.047, 21.652], [8.208, 8.626, 23.458], [4.715, 3.377, 23.465], [10.22, 9.5, 17.723], [2.971, 9.536, 17.456], [4.744, 6.965, 19.756], [6.648, 4.015, 18.236], [4.708, 0.567, 23.41], [9.962, 8.296, 21.648], [2.961, 8.298, 21.648], [0.997, 4.1, 15.684], [8.211, 7.185, 21.933], [10.045, 5.617, 19.351], [3.895, 5.346, 14.441], [4.71, 7.185, 21.934], [2.963, 4.52, 23.04], [1.235, 1.666, 19.782], [1.212, 5.816, 23.409], [4.705, 9.679, 19.419], [2.982, 5.552, 19.389], [10.404, 3.527, 13.263], [3.195, 4.243, 17.601], [9.804, 0.169, 16.009], [1.231, 6.956, 19.786], [8.212, 3.378, 23.465], [8.218, 6.534, 19.804], [9.959, 5.768, 21.453], [8.806, 4.017, 15.606], [8.212, 1.934, 21.94], [4.528, 1.77, 19.83], [1.211, 3.374, 23.468], [2.954, 0.519, 21.454], [1.294, 4.476, 19.447], [2.962, 5.77, 21.454], [9.957, 0.518, 21.455], [2.948, 0.283, 19.402], [4.711, 8.625, 23.461], [6.459, 0.519, 21.454], [6.394, 5.687, 19.36], [6.29, 9.493, 17.395], [1.208, 0.566, 23.412], [6.463, 5.769, 21.45], [6.464, 3.048, 21.651], [2.96, 9.772, 23.038], [1.47, 0.384, 15.698], [9.846, 1.685, 14.813], [8.828, 4.736, 11.355], [2.95, 1.539, 17.636], [6.239, 0.592, 15.771], [6.655, 5.503, 14.848], [8.109, 0.735, 16.83], [8.226, 9.584, 19.351], [2.979, 6.913, 17.903], [7.183, 10.437, 11.787], [4.119, 0.592, 15.459], [8.665, 1.694, 13.043], [10.112, 6.325, 10.392], [-0.02, 7.739, 14.384], [8.271, 8.23, 17.603], [2.654, 5.737, 15.958], [1.135, 3.068, 17.905], [6.67, 2.804, 15.677], [1.36, 7.522, 15.933], [1.442, 1.891, 13.82]]}, "notes_on_the_results": {"known_limit": "Where our DFT code holds a lanthanide's 4f shell in the core, it uses pslibrary's PAW files with an added f projector. That projector was set by agreement with VASP, so a repeat in VASP isn't wholly independent. "}, "run_times": ["melt and quench of 2 cells with the learned potential PET-MAD, 64 runs (164 atoms): 2,552 to 5,030 s each on 4 vCPUs (AMD EPYC, Intel Xeon).", "r²SCAN relaxation in our DFT code, 128 runs (164 atoms): 147 to 1,136 s each on 16 vCPUs (AMD EPYC, Intel Xeon).", "HSE06 single point in our DFT code, 4 runs (164 atoms): 464 to 1,301 s each on 16 vCPUs (AMD EPYC, Intel Xeon)."]}